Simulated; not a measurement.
{"formula": "BaMgF4", "space_group": "Cmc2_1", "property": "the elastic constants, and the bulk, shear and Young's moduli", "method": {"name": "small strains, starting from the crystal as relaxed in PBEsol", "program": "our DFT code", "run_in": "PBEsol", "as_run": ["Our DFT code strained the relaxed crystal, in PBEsol."], "by_quantity": ["bulk modulus: PBEsol, Hill's mean"], "in_general": "The cell is strained slightly along each independent direction, its atoms are relaxed, and the elastic constants are read from the stresses, in the ground state's own method and magnetic order. The moduli are Hill's means for a dense polycrystal at 0 K. They say how a perfect crystal gives at first, and nothing of when it yields or breaks. Our DFT code, VASP or ABINIT gives the forces and stresses, and our own scripts fit the constants to them. Outside our DFT code they also relax the atoms, and they correct VASP's stress for its cutoff."}, "notes": ["Our DFT code strained the relaxed crystal, in PBEsol."], "values": {"bulk_modulus_in_GPa": 61, "shear_modulus_in_GPa": 31, "Young's_modulus_in_GPa": 80}, "structure": {"cell": {"a": 4.091, "b": 14.569, "c": 5.823}, "sites": [["Ba", "4a", 0, 0.1507, 0], ["Mg", "4a", 0, 0.4156, 0.0436], ["F", "4a", 0, 0.079, 0.5575], ["F", "4a", 0, 0.3028, 0.2349], ["F", "4a", 0, 0.3365, 0.7734], ["F", "4a", 0, 0.4715, 0.3624]], "relaxed_in": "PBEsol", "starting_structure": "a measured one from the Crystallography Open Database"}, "notes_on_the_results": {"notes": ["Elastic constants in GPa (atoms relaxed under strains of about 1%, x along a and y in the plane of a and b): C₁₁ = 142, C₁₂ = 36.7, C₁₃ = 66.4, C₂₂ = 77.2, C₂₃ = 31.4, C₃₃ = 95.7, C₄₄ = 22.2, C₅₅ = 52.1, C₆₆ = 30.7.", "A polycrystal, by Hill's mean: bulk modulus 61.0 GPa, shear modulus 31.2 GPa, Young's modulus 79.9 GPa, Poisson's ratio 0.28."]}, "run_times": {"this_calculation": ["Our DFT code, PBEsol relaxation in a fixed cell for the elastic constants, 6 runs (12 atoms, 135 k-points): from 12 s to 26 s (both of those: 6 steps) on 16 vCPUs, summing to 1.8 min.", "Our DFT code, PBEsol relaxation in a fixed cell for the elastic constants (12 atoms, 135 k-points, 2 steps): 10 s on 4 vCPUs (AMD EPYC).", "Together these used 30 vCPU-minutes."]}}